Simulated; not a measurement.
{"formula": "AgCu2InF8", "space_group": "I-4", "property": "surface energy and band edges", "of": {"face": "(1 0 5)", "terminations": ["F, with CuF at 0.16 Å beneath it as cut", "AgF, with F at 0.25 Å beneath it as cut"]}, "method": {"name": "r²SCAN on a slab", "program": "dft"}, "notes": ["The cut breaks 6.4 Ag–F (2.39 to 2.57 Å), 6.4 In–F (2.14 to 2.26 Å) and 2.6 Cu–F (1.90 Å) bonds per nm², for the two new faces together.", "The slab's two sides differ, so its energy and stress are their means, and any pair of numbers is in the order of the terminations.", "The slab is bare and stoichiometric. A learned potential (PET-OMat) chose its cut and starting positions, from which r²SCAN relaxed it, with its middle held.", "The remaining notes are on the crystal's structure and ground state.", "r²SCAN can choose the wrong magnetic order, or give one to a crystal that really has none."], "caution": "Some of these results are doubtful; see the notes after them.", "structure": {"cell": {"a": 5.406, "c": 10.274}, "sites": [["Ag", "2a", 0, 0, 0], ["Cu", "2b", 0, 0, 0.5], ["Cu", "2c", 0, 0.5, 0.25], ["In", "2d", 0, 0.5, 0.75], ["F", "8g", 0.1277, 0.3004, 0.5689], ["F", "8g", 0.1917, 0.7744, 0.1952]], "relaxed_in": "r²SCAN", "starting_structure": "a calculated one from the Alexandria database", "slab": {"atoms": 108, "thickness_A": 17.3, "surface_cell": {"a": 5.41, "b": 14.71, "gamma": 100.6}}}, "values": {"mean_surface_energy_J_per_m2": null, "ionisation_energy_eV": null, "electron_affinity_eV": null}, "ground_state": {"method": "r²SCAN", "program": "dft", "energy_above_hull_meV_per_atom": 87, "magnetic_order": "ferromagnetic", "kind_of_order_is_decided_in_this_method": false}, "notes_on_the_results": {"notes": ["More than 3.5 Å below the face, neighbouring atoms move 0.6 Å against each other as the slab relaxes, so it may no longer be a piece of this crystal. So its figures are unreliable, and none is given as a value.", "The remaining notes are on the crystal's structure and ground state.", "The magnetic order is undecided, since the lowest states are too close to rank with confidence.", "Without a U, the gap in r²SCAN of a compound with moments on an open d shell can be several times too narrow."], "on_the_method": {"known_error": "None applies, since it gives no value."}}, "run_times": {"this_property": ["The learned potential PET-OMat, first guess at the structure, which DFT may not use (12 atoms): 8 s on 4 vCPUs (AMD EPYC).", "The learned potential PET-OMat, screening and relaxations of candidate slabs, 4 runs (at most 96 atoms): from 1.7 min (1 face) to 8.4 min (12 faces) on 16 vCPUs (AMD EPYC), summing to 15 min.", "r²SCAN single point, 31 runs (spin-polarised): from 23 s (12 atoms, 216 k-points) to 31 min (120 atoms, 50 k-points, cell with vacuum) on 16 vCPUs, summing to 4.3 h.", "r²SCAN single point, 3 runs (12 atoms, spin-polarised): from 69 s (220 k-points) to 74 s (252 k-points) on 4 vCPUs (Intel Xeon), summing to 3.5 min.", "r²SCAN single point (144 atoms, 40 k-points, spin-polarised, cell with vacuum): 22 min on 32 vCPUs (Intel Xeon).", "r²SCAN relaxation in a fixed cell, 12 runs (spin-polarised, cell with vacuum): from 99 s (48 atoms, 12 k-points, 7 steps) to 29 min (108 atoms, 21 k-points, 14 steps) on 16 vCPUs, summing to 1.7 h.", "r²SCAN relaxation in a fixed cell (120 atoms, 28 k-points, spin-polarised, cell with vacuum, 14 steps): 47 min on 32 vCPUs (Intel Xeon).", "r²SCAN single point with band energies, 3 runs (spin-polarised, cell with vacuum): from 4.9 min (72 atoms, 20 k-points, bands at 20 k-points) to 44 min (120 atoms, 50 k-points, bands at 22 k-points) on 16 vCPUs (Intel Xeon), summing to 69 min.", "r²SCAN single point with band energies, 2 runs (12 atoms, bands at 1 k-point, spin-polarised): 11 s (4×4×4 k-mesh) and 18 s (128 k-points) on 4 vCPUs (Intel Xeon).", "HSE06 single point with band energies (12 atoms, 4×4×4 k-mesh, bands at 3 k-points, spin-polarised): 54 s on 16 vCPUs (AMD EPYC).", "Together these used 156 vCPU-hours.", "These runs were for 7 cuts of its faces together."]}}